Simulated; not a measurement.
{"formula": "Sr5PbO6", "space_group": "C2/m", "property": "orbital make-up of the electronic states", "method": {"name": "r²SCAN, with Löwdin's projections of the states", "program": "our DFT code", "known_error": "In our tests on 61 crystals, our DFT code and VASP agreed within 0.05 eV on a centre and 1 point on a share nine times in ten, but another choice of orbitals often changes a share by 10 to 60% of itself, and typically moves a centre by 0.1 eV, or by 0.3 for an early metal's d and 0.7 for a metal's p."}, "notes": ["Our DFT code projects the states on free atoms' orbitals, made orthogonal by Löwdin's method, and our own script averages over energy, so counts and shares are approximate.", "A shell's centre is the mean energy of the middle 80% of its filled states, over all its element's atoms, and its marks are the means around their 10% and 90% points. Its count includes its share of the bonds, so a formally empty shell has one too.", "What a shell has below the lowest energy that is counted, as in the 2s bands of N, O and F, is left out, so its count can be short.", "Energies are from the valence-band top, and states are counted down to −12 eV, or −17 for Pb 6s. A shell may have gaps between its marks, so its centre is a mean and needn't be a level. Weight in a distant band can pull a mark far out, and the centre too.", "The shares of the highest filled and the lowest empty state are means over any states that are degenerate with them. Those within 0.3 eV can differ, since a flatter band nearby can outweigh that state.", "The rest of the states lies in shells that aren't named, such as most elements' outer s, or in no orbital, as between the atoms. Most metals' empty p shells aren't projected on, so their neighbours' counts and shares take in part of that weight.", "The empty d shell of Sr is projected on for the shares, and not for the counts.", "The d shell of Sr is wide enough to take in part of the neighbours' states, so its weight in the filled states can be too high.", "These states are calculated without spin–orbit coupling, which would split Pb 6p.", "The remaining notes are on the crystal's structure and ground state.", "The gap in r²SCAN is typically 20 to 30% too narrow, by our tests.", "With spin–orbit coupling a gap in r²SCAN is usually too narrow, so it needn't be nearer the real one than the gap without."], "values": {"filled_shells": {"Pb 6s": {"electrons_per_atom": 1.8, "centre_eV": -6.51, "lower_mark_eV": -7.3, "upper_mark_eV": -0.2}, "Pb 6p": {"electrons_per_atom": 1.2, "centre_eV": -2.59, "lower_mark_eV": -2.8, "upper_mark_eV": -2.1}, "O 2p": {"electrons_per_atom": 5.3, "centre_eV": -1.7, "lower_mark_eV": -2.6, "upper_mark_eV": -1.0}}, "shares_within_0.3_eV_of_the_valence_band_top_percent": {"O 2p": 71, "Pb 6s": 18, "Sr 4d": 7, "the rest": 4}, "shares_within_0.3_eV_of_the_conduction_band_bottom_percent": {"Sr 4d": 61, "Pb 6p": 16, "O 2p": 13, "the rest": 9}, "shares_of_the_highest_filled_state_percent": {"O 2p": 72, "Pb 6s": 20, "Sr 4d": 4, "the rest": 3}, "shares_of_the_lowest_empty_state_percent": {"Sr 4d": 96, "O 2p": 1, "the rest": 2}}, "structure": {"cell": {"a": 6.33, "b": 10.96, "c": 6.326, "beta": 109.49}, "sites": [["Sr", "2a", 0, 0, 0], ["Sr", "4g", 0, 0.335, 0], ["Sr", "4h", 0, 0.167, 0.5], ["Pb", "2d", 0, 0.5, 0.5], ["O", "4i", 0.2442, 0, 0.7546], ["O", "8j", 0.2451, 0.1704, 0.2461]], "relaxed_in": "r²SCAN", "starting_structure": "a calculated one from the Alexandria database"}, "ground_state": {"method": "r²SCAN", "program": "our DFT code", "energy_above_hull_meV_per_atom": 18, "magnetic_order": "none"}, "run_times": {"this_property": ["Our DFT code, r²SCAN single point with density of states, 2 runs (12 atoms, 5×5×5 k-mesh, 1,210-point k-mesh for the density of states): 32 to 38 s each on 16 vCPUs (Intel Xeon).", "Of these, the runs added for the analysis of the shells (methods run: r²SCAN) used 10 vCPU-minutes.", "Of these, the runs added for the analysis of the band edges (methods run: r²SCAN) used 8.5 vCPU-minutes.", "A calculation may also rest on runs that weren't added for it."]}}